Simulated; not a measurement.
{"formula": "NaTl2PaTe4", "space_group": "P2/m", "property": "effective masses", "method": {"name": "r²SCAN+rVV10 without spin–orbit coupling or phonons, as the bare bands' conductivity masses, averaged over each edge's carriers at 300 K", "program": "The DFT code and BoltzTraP2 26.3.1"}, "notes": ["A carrier's mass is the harmonic mean over directions.", "The distance to the next band is the least at one k-point, among the states within 0.1 eV of the edge.", "In reality an actinide's 5f bands are much changed by spin–orbit coupling and by correlation, which are left out, so the figures for any edge that is made of them are only a rough guide.", "Coordinates of k are in the reciprocal axes of the conventional cell.", "The remaining notes are on the crystal's structure and ground state.", "Few compounds of Pa have been made, so a missing competing phase is likelier than usual.", "The ground state's two gaps alone don't show whether spin–orbit coupling has inverted the bands.", "With spin–orbit coupling a gap in r²SCAN+rVV10 is usually too narrow, unless the bands are inverted, so it needn't be nearer the real one than the gap without."], "caution": "Some of these results are doubtful; see the notes after them.", "values": {"electron_mass_mₑ": 6.5, "electron_masses_by_direction_mₑ": {"at 2° from [101]": 4.2, "along b": 5.0, "at 7° from [10−1]": 38}, "electron_density_of_states_mass_mₑ": 8.0, "effective_density_of_conduction_states_at_300_K_per_cm3": 5.7e+20, "conduction_bottom_at": "near k = (0.5, 0.4, −0.5)", "distance_to_the_next_conduction_band_eV": 0.04, "hole_mass_mₑ": 0.74, "hole_masses_by_direction_mₑ": {"at 2° from the normal to the ab plane": 0.39, "along b": 1.2, "at 2° from a": 1.5}, "hole_density_of_states_mass_mₑ": 0.86, "effective_density_of_valence_states_at_300_K_per_cm3": 2e+19, "valence_top_at": "zone-boundary point k = (0, 0, 0.5)", "distance_to_the_next_valence_band_eV": 0.52}, "structure": {"cell": {"a": 7.651, "b": 4.493, "c": 8.37, "beta": 107.26}, "sites": [["Na", "1a", 0, 0, 0], ["Tl", "1f", 0, 0.5, 0.5], ["Tl", "1g", 0.5, 0, 0.5], ["Pa", "1e", 0.5, 0.5, 0], ["Te", "2m", 0.2753, 0, 0.7855], ["Te", "2n", 0.2631, 0.5, 0.2181]], "relaxed_in": "r²SCAN+rVV10", "starting_structure": "a calculated one from the Alexandria database"}, "ground_state": {"method": "r²SCAN+rVV10", "program": "dft", "energy_above_hull_meV_per_atom": 8, "magnetic_order": "none"}, "notes_on_the_results": {"notes": ["The gap of these bands, 0.44 eV, is well under HSE06's with spin–orbit coupling, 0.75, so their edges may be other states than the real ones, or have other shapes.", "The remaining notes are on the crystal's structure and ground state.", "In r²SCAN+rVV10, a gap as narrow as this crystal's is often half the real one, or less."], "on_the_method": {"known_error": "We have no test on bands as narrow as its electrons', whose masses depend strongly on the functional, and whose real carriers often hop as small polarons."}}, "run_times": {"this_property": ["r²SCAN+rVV10 single point with band energies, 6 runs (8 atoms, 80 k-points): from 9 s (bands at 63 k-points) to 17 s (bands at 320 k-points) on 16 vCPUs, summing to 82 s.", "r²SCAN+rVV10 single point with band energies (8 atoms, 80 k-points, bands at 1 k-point): 15 s on 4 vCPUs (Intel Xeon).", "BoltzTraP2, band interpolation and Boltzmann transport (8 atoms, 5 bands, 647 irreducible k-points): 27 s on 4 vCPUs (AMD EPYC).", "Together these used 25 vCPU-minutes."]}}